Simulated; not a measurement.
{"formula": "CdCr2S4", "space_group": "Fd-3m", "property": "sound speeds, the Debye temperature, and rough estimates of the thermal conductivity", "method": {"name": "Christoffel's equation for sound, starting from the crystal as relaxed in LDA", "program": "dft", "run_in": "LDA", "by_quantity": ["Debye temperature, longitudinal speed of sound, transverse speed of sound: LDA, from the elastic constants"], "in_general": "The elastic constants, from strained cells in the ground state's own method, give the speeds and the Debye temperature. Cahill's model gives the conductivity of a glass, and Slack's formula a rough one for the crystal, with no scattering calculated and the anharmonicity guessed from Poisson's ratio. In our test on 51 measured crystals, with r²SCAN's elastic constants, Slack's was typically off by a factor of 2.6, either way. The ground state's own program gives the stresses. Our own scripts fit the elastic constants to them, and apply the published formulas."}, "structure": {"origin_choice": 2, "cell": {"a": 10.017}, "sites": [["Cd", "8a", 0.125, 0.125, 0.125], ["Cr", "16d", 0.5, 0.5, 0.5], ["S", "32e", 0.2656, 0.2656, 0.2656]], "relaxed_in": "LDA", "starting_structure": "a measured one from the Crystallography Open Database"}, "values": {"longitudinal_sound_speed_of_a_polycrystal_in_km/s": 5.51, "shear_sound_speed_of_a_polycrystal_in_km/s": 2.55, "Debye_mean_of_the_sound_speeds_in_km/s": 2.87, "highest_sound_speed_in_any_direction_in_km/s": 5.66, "lowest_sound_speed_in_any_direction_in_km/s": 2.24, "acoustic_impedance_of_a_polycrystal_in_MRayl": 25.1, "Debye_temperature_from_the_elastic_constants_in_K": 326, "least_lattice_thermal_conductivity_at_300_K_by_Cahill's_model_in_W/(m_K)": 0.77, "lattice_thermal_conductivity_at_300_K_by_Slack's_formula_in_W/(m_K)": 1.5}, "notes_on_the_results": {"notes": ["Sound, from the elastic constants by the DFT code's LDA: in a polycrystal 5.51 km/s lengthwise and 2.55 in shear, from a bulk modulus of 98.6 GPa, a shear modulus of 29.7 GPa and a density of 4.55 g/cm³. Its acoustic impedance is 25.1 MRayl.", "The three waves' speeds in km/s are 5.32, 2.79 and 2.79 along a. Over all directions they range from 2.24 to 5.66.", "Debye temperature: 326 K, from a mean speed of 2.87 km/s, which is over the single crystal's directions and weights the slowest waves most.", "Cahill's model gives 0.77 W/(m K) at 300 K for the conductivity that its lattice would have as a glass, which is roughly the least that it could have.", "Slack's formula gives 1.5 W/(m K) at 300 K, for 14 atoms in the primitive cell and a Grüneisen parameter of 2.25, which is only guessed from Poisson's ratio, 0.36. No scattering of phonons was calculated."]}, "run_times": {"this_calculation": ["LDA relaxation in a fixed cell for the elastic constants, 5 runs (28 atoms, 700 k-points, spin-polarised): from 2.9 min (2 steps) to 45 min (6 steps) on 16 vCPUs, summing to 2.5 h.", "LDA single point for the elastic constants (28 atoms, 700 k-points, spin-polarised): 2.0 min on 16 vCPUs (AMD EPYC).", "Together these used 40 vCPU-hours."]}}